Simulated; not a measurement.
{"step": "Si3H8* → SiH3SiH2* + SiH3*", "covered_by": "CH3CH(CH3)O*, 6 in the cell, or 4.4 a nm²", "face": "C54-TiSi₂(111)", "about": "Part of a network of reactions for the thermal atomic layer deposition of TiSi2 on itself. The slab was cut from the crystal at rev-vdW-DF2's lattice (a = 4.805, b = 8.267, c = 8.541 Å), and is 6.9 Å thick, with its lowest 42% of atoms held and Si outermost. In rev-vdW-DF2 it had the lowest surface energy of 26 endings of 9 low-index faces that aren't polar, each in its smallest cell, at chemical potentials midway between those of the film's equilibria with its two neighbouring solids. In rev-vdW-DF2's tests of this slab with Cl, CO and an adatom, a finer k-mesh than the energies' moved an energy of adsorption by up to 0.01 eV (1.1%), a wider cell (where the site was the same) by 0.006 eV (0.5%), and more held layers by 0.04 eV (3.5%), where the percentages are of those energies' mean size. The film is taken to be this form of the crystal, though it may grow in another, or be amorphous.", "method": "Plane-wave PAW DFT in our DFT code. rev-vdW-DF2 made the structures and vibrations, from starts that learned potentials proposed, and r²SCAN+rVV10, optB88-vdW and RPBE are single points on those structures. optB88-vdW is close kin to rev-vdW-DF2, so their agreement shows little. RPBE has no dispersion, so it binds large fragments too weakly, to the slab and to each other. A star marks what is adsorbed. Energies are electronic, with no zero-point energy unless they say so. PET-MAD ran with D3 dispersion. The slab is Ti24Si48, with its lowest 30 atoms held, in a cell of 1.36 nm² by 25 Å, with a dipole correction. Its k-mesh is 2×2 shifted for structures and 3×3 for energies, which are extrapolated from a Gaussian smearing of 0.2 eV. Each energy had a search for lower electronic states. rev-vdW-DF2's also tested for a magnet, and the other methods have spin only where it found one. In a bond or a structure the slab's atoms are marked (s) and the layer's (l), and z is from the slab's highest atom under the layer alone. Atoms count as bonded within 1.22 times the sum of their covalent radii plus 0.1 Å, and hollows of different stacking aren't told apart. Wavenumbers are with the slab held still, so by the reduced mass the stretch of a bond to one of its atoms is too low, by up to about half where that atom is much the lighter. The layer is held still too, so the stretch of a heavy atom's bond to one of its light atoms can be several times too low. The layer's copies are spectators, and whatever the equation names is added to them. Every structure has that same count, which stay whole on the slab but are arranged anew, and its energy is taken against the layer alone, as its own search arranged it, which needn't be the lowest way. What is added can squeeze the spectators into the rest of a small cell, which can cost more than on a wide face at this coverage. Only a metal atom that is added, bare or in a complex, may bond to spectators, and not if one of its ligands is their like. Any other bond to one counts as another species, and so as another step. Whether such a layer would form, or last at a process's temperature, isn't tested here. Each reactant and product is at its lowest found, in a cell of its own with the whole layer. But Si3H8* was sought by landing the free molecule, so a lower form may lie behind a barrier. A path may pass through such a form, and the values still count from the given one.", "the_layer_alone_in_rev-vdW-DF2": {"copies_by_their_bonds": {"O to 1 Si": 3, "O to 1 Si and 1 Ti": 3}, "it_rebuilds_the_face": "It moves atoms of the slab by up to about 1.1 Å."}, "search": "The learned potential PET-MAD began 18 scans and 40 guesses with the bonds half made, tried tops in 64 further arrangements of the spectators, and refined the lowest. DFT tried 2 of its lowest paths, and a lower one may exist. Moves between sites, of the spectators too, are taken to be faster than the step.", "known_errors": ["Against 15 barriers of small molecules on Ru, Rh, Ir and NiAl, derived from measurements (three are those of functionals that match molecular beams, one of them RPBE), the mean absolute error was 0.41 eV (46% of the mean size) in rev-vdW-DF2, 0.50 (55%) in r²SCAN+rVV10, 0.35 (39%) in optB88-vdW and 0.16 (18%) in RPBE. On average rev-vdW-DF2 put the 7 from the gas 0.56 eV (77%) too low, the 5 splittings on the surface 0.29 eV (31%) too low and the 3 recombinations 0.28 eV (22%) too high. In rev-vdW-DF2, 29 differences between them of over 0.2 eV (0.87 on average) were 58% off, and 86% had the right sign. So rev-vdW-DF2 missed our pass mark (0.2 eV and 25%, with differences under 50% off and 85% right in sign). RPBE met it. Trends between faces are barely tested. No measured case had a halogen, a precursor or a large ligand, or was on Mo or a silicide.", "That check is of clean faces. Among spectators only two values were checked, water's binding among O on Ru and CO's barrier to burning among O on Rh (with 0.44 of a layer, against the measured 0.5), and the mean absolute error was 0.18 eV (20% of the mean size) in rev-vdW-DF2, 0.33 (37%) in r²SCAN+rVV10, 0.18 (21%) in optB88-vdW and 0.27 (30%) in RPBE. These are too few for a pass.", "A lower arrangement may exist. A fragment that is no step's reactant has seldom had such a start.", "Of 161 random states and tops on covered faces, a search twice as long from another seed found one lower by over 0.1 eV for 29 (18%), by 1.12 eV at most, and only a higher one for 25. It found one for 1 of the 2 that had none.", "In 14 random cases with no spin in the narrower cells, VASP's r²SCAN+rVV10 gave the saddles' heights over their two ends within 0.008 eV of this program's on average (1.0% of their mean size), and 0.04 eV at worst."], "outcome": "The top is a saddle that was converged on DFT's forces, with a negative curvature along its mode. DFT relaxations from its two sides gave the structures before and after it. Those could stop at 0.05 eV/Å, so either may be a shelf and no true minimum.", "top_above_the_reactants_eV": {"covered": {"r²SCAN+rVV10": 2.24, "optB88-vdW": 2.61, "RPBE": 3.92}, "clean": {"rev-vdW-DF2": 0.29, "r²SCAN+rVV10": 0.34, "optB88-vdW": 0.31, "RPBE": 0.31}}, "top_above_the_free_molecule_eV": {"covered": {"r²SCAN+rVV10": 1.92, "optB88-vdW": 2.12, "RPBE": 4.11, "signs": "agree"}, "clean": {"rev-vdW-DF2": -0.51, "r²SCAN+rVV10": -0.48, "optB88-vdW": -0.39, "RPBE": 0.73}}, "top_above_the_products_eV": {"covered": {"r²SCAN+rVV10": 1.01, "optB88-vdW": 1.29, "RPBE": 1.17}, "clean": {"rev-vdW-DF2": 0.59, "r²SCAN+rVV10": 0.66, "optB88-vdW": 0.63, "RPBE": 0.79}}, "reaction_energy_eV": {"covered": {"rev-vdW-DF2": 1.2, "optB88-vdW": 1.32, "RPBE": 2.76, "signs": "agree"}, "clean": {"rev-vdW-DF2": -0.29, "r²SCAN+rVV10": -0.32, "optB88-vdW": -0.32, "RPBE": -0.48}}, "rise_of_the_top_from_the_clean_face_eV": {"r²SCAN+rVV10": 2.41, "optB88-vdW": 2.51, "RPBE": 3.38, "signs": "agree"}, "rates": {"about": "By transition-state theory, at kT/h over the highest in free energy of the top and the two sides, with no tunnelling, diffusion or count of equivalent paths. Where two fragments meet, a constant is per site, and is to be multiplied by both coverages. The adsorbate's atoms vibrate harmonically on a rigid slab, with imaginary modes and those under 50 cm⁻¹ raised to that, which understates the entropy of what is loosely bound. They leave out the layer's own vibrations and the entropy of its arrangements.", "°C": [200, 300, 400], "forward": {"rev-vdW-DF2_zero_point_change_to_the_top_eV": 0.02, "rev-vdW-DF2_prefactor_over_the_top_at_300_°C_per_s": "1.0e+09", "log10_rate_constant_per_s": {"rev-vdW-DF2": [-17.1, -12.6, -9.5], "r²SCAN+rVV10": [-14.9, -10.8, -8.0], "optB88-vdW": [-18.8, -14.1, -10.7], "RPBE": [-32.8, -25.6, -20.6], "range": [17.9, 14.8, 12.6], "range_without_RPBE": [3.9, 3.3, 2.7]}}, "backward": {"rev-vdW-DF2_zero_point_change_to_the_top_eV": -0.01, "rev-vdW-DF2_prefactor_over_the_top_at_300_°C_per_s": "6.5e+11", "log10_rate_constant_per_s": {"rev-vdW-DF2": [-1.3, 1.0, 2.6], "r²SCAN+rVV10": [1.2, 3.1, 4.3], "optB88-vdW": [-1.9, 0.5, 2.2], "RPBE": [-0.5, 1.7, 3.1], "range": [3.1, 2.6, 2.1], "range_without_RPBE": [3.1, 2.6, 2.1]}}, "from_the_gas": {"about": "Of an ideal gas that is trapped at every collision, and then either leaves or takes this step, on 15 sites a nm². It assumes a free way to where the path begins, which may be a ready hole in the layer, so the real chance may be orders of magnitude lower.", "collisions_per_site_and_s_at_10_Pa": [8400.0, 7600.0, 7000.0], "log10_chance_per_collision_if_the_way_in_is_free": {"rev-vdW-DF2": [-30.2, -26.2, -23.3], "r²SCAN+rVV10": [-28.2, -24.5, -21.9], "optB88-vdW": [-30.3, -26.2, -23.3], "RPBE": [-51.5, -43.8, -38.3], "range": [23.3, 19.3, 16.4], "range_without_RPBE": [2.1, 1.7, 1.4]}}}, "in_rev-vdW-DF2": {"apart": {"Si3H8*": "it lies clear of the slab", "SiH3SiH2*": "Si to 1 Si", "SiH3*": "Si to 1 Si and 1 Ti; H to 1 Ti"}, "along_the_path": {"before": {"eV_against_the_top_on_the_structures_mesh": -0.38, "parting_Si5–Si8_Å": 2.56, "bonded": "Si to 1 Si; Si to 2 Si and 1 Ti; H to 1 Ti (×2); Si to 1 Si and 1 Ti"}, "top": {"eV_against_the_top_on_the_structures_mesh": 0.0, "parting_Si5–Si8_Å": 2.98, "bonded": "Si to 2 Si and 1 Ti; H to 1 Ti (×2); Si to 1 Si and 1 Ti"}, "after": {"eV_against_the_top_on_the_structures_mesh": -0.56, "parting_Si5–Si8_Å": 3.64, "bonded": "Si to 1 Si and 1 Ti (×2); H to 1 Ti (×2)"}}, "at_the_top": {"bonds_to_the_slab_Å": {"Si5–Si(s)": [2.38, 2.7], "Si5–Ti(s)": [2.7], "H7–Ti(s)": [2.01], "Si8–Si(s)": [2.48], "Si8–Ti(s)": [2.63], "H11–Ti(s)": [1.99]}, "own_bonds_Å": {"Si1–H2": 1.49, "Si1–H3": 1.49, "Si1–H4": 1.51, "Si1–Si5": 2.37, "Si5–H6": 1.52, "Si5–H7": 1.58, "Si8–H9": 1.5, "Si8–H10": 1.5, "Si8–H11": 1.55}, "bader_charge_e": -0.36, "bader_charges_e": {"Si1": 2.0, "Si5": 1.0, "Si8": 1.75}, "work_function_eV": {"the_layer_alone": 3.34, "with_it": 3.64}, "wavenumbers_cm-1": "77 111 137 146 167 204 253 270 356 404 410 423 486 515 557 601 623 735 785 842 891 936 946 993 1051 1621 1767 1991 2038 2066 2114 2186 2201", "to_the_nearest_spectators_Å": ["H3–H(l) 2.29", "H2–H(l) 2.37", "Si1–H(l) 2.64"], "structure_Å": "Si1 0.00 0.00 2.04; H2 -0.20 1.30 1.36; H3 1.47 -0.15 2.22; H4 -0.59 0.04 3.43; Si5 -1.03 -1.71 0.76; H6 -2.28 -2.17 1.48; H7 -0.21 -3.03 0.46; Si8 -3.53 -0.11 0.90; H9 -4.54 -0.40 1.97; H10 -2.33 0.21 1.76; H11 -4.01 1.25 0.32; Ti(s) -0.45 -3.00 -1.54; Si(s) -1.64 -0.71 -1.30; Si(s) 1.06 -0.89 -0.76; Ti(s) -3.60 0.78 -1.57; Si(s) -5.06 -1.20 -0.72; H(l) 3.11 -1.52 1.39; H(l) -0.66 3.28 2.59; H(l) 1.54 -2.05 2.69"}}, "notes": ["Si3H8* is bound differently on the clean face (Si to 1 Si and 1 Ti; H to 1 Si and 1 Ti; H to 1 Ti), so the two faces' values are of unlike states.", "In RPBE the reactant lies above the free molecule at this structure, so barriers and rates from that state mean little there."], "doubts": ["Some of these results are doubtful; see the notes after them."], "notes_on_the_results": {"doubts": ["Si3H8*, with the layer, moves an atom of the slab by about 1.12 Å, so it doesn't simply lie on the face as that was cut.", "In rev-vdW-DF2 1 of 6 starts of Si3H8* didn't stay as they were. The lowest of those became SiH3SiHSiH3* + H*, 2.01 eV above the given state, which may be short-lived.", "On PET-MAD 29 of 112 starts of Si3H8* broke up, so it may split where it reaches the slab, as most of those starts put it in a ready hole in the layer. Its state is only the lowest that stayed whole.", "In rev-vdW-DF2 2 of 5 starts of Si3H8* on the clean face didn't stay as they were. The lowest of those became SiH3SiHSiH3* + H*, 0.03 eV above the given state, which may be short-lived.", "On PET-MAD 20 of 112 starts of Si3H8* on the clean face broke up, so it may split as it lands. Its state is only the lowest that stayed whole.", "SiH3SiH2*, with the layer, moves an atom of the slab by about 1.31 Å, so it doesn't simply lie on the face as that was cut.", "In rev-vdW-DF2 1 of 5 starts of SiH3SiH2* didn't stay as they were. The lowest of those moved an atom of the surface by 2.0 Å, 0.16 eV above the given state.", "SiH3*, with the layer, moves an atom of the slab by about 1.16 Å, so it doesn't simply lie on the face as that was cut.", "In rev-vdW-DF2 1 of 5 starts of SiH3* didn't stay as they were. The lowest of those became SiH2* + H*, 0.58 eV below the given state, which may be short-lived.", "On a rigid slab the saddle has no imaginary mode, so its lowest one is left out of the rates.", "The top, with the layer, moves an atom of the slab by about 1.74 Å, so it doesn't simply lie on the face as that was cut."]}, "run_times": ["a search for a fragment's layers with the learned potential PET-MAD (204 atoms): 7,792 s on 16 vCPUs (AMD EPYC).", "anneals by molecular dynamics, and relaxations with a learned potential, and not DFT (138 atoms): 134 s on one shared H100.", "relaxations with a learned potential, and not DFT (138 atoms): 3 s on one shared H100.", "rev-vdW-DF2 relaxation of a slab in our DFT code, 5 runs (138 atoms): 222 to 732 s each on 16 vCPUs (AMD EPYC, Intel Xeon).", "rev-vdW-DF2 single point on a slab in our DFT code, with a search for lower electronic states, 3 runs (138 to 149 atoms): 53 to 401 s each on 16 vCPUs (AMD EPYC, Intel Xeon).", "a search for a fragment's poses with the learned potential PET-MAD (83 atoms): 1,193 s on 16 vCPUs (AMD EPYC).", "a search for a step's saddles with the learned potential PET-MAD, 2 runs (83 to 149 atoms): 1,374 to 3,613 s each on 16 vCPUs (AMD EPYC).", "a search for a fragment's poses among spectators with the learned potential PET-MAD (149 atoms): 3,131 s on 16 vCPUs (Intel Xeon).", "rev-vdW-DF2 search for a saddle and its ends in our DFT code, with the learned potential PET-MAD choosing the steps (149 atoms): 1,489 s on 16 vCPUs (Intel Xeon).", "r²SCAN+rVV10 single point on a slab in our DFT code, with a search for lower electronic states, 2 runs (138 to 149 atoms): 158 to 217 s each on 16 vCPUs (AMD EPYC).", "optB88-vdW single point on a slab in our DFT code, with a search for lower electronic states, 2 runs (138 to 149 atoms): 49 to 77 s each on 16 vCPUs (AMD EPYC).", "RPBE single point on a slab in our DFT code, with a search for lower electronic states, 2 runs (138 to 149 atoms): 58 to 62 s each on 16 vCPUs (AMD EPYC).", "rev-vdW-DF2 force constants of an adsorbate by finite differences in our DFT code, 2 runs (149 atoms): 555 to 1,101 s each on 16 vCPUs (Intel Xeon)."]}